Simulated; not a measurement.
{"formula": "CaPu2B10O19", "space_group": "C2", "property": "band gap", "method": {"name": "HSE06, without phonons or spin–orbit coupling", "program": "dft", "known_error": "We have no test on such magnets, and in our tests on four magnetic dioxides of actinides HSE06 missed the measured gap by 0.3 eV on average."}, "notes": ["Spin–orbit coupling, which is left out, splits a partly filled f shell, and may change this gap markedly.", "Coordinates of k are in the reciprocal axes of the conventional cell.", "The remaining notes are on the crystal's structure and ground state.", "A partly filled 5f shell has several states in r²SCAN, and a calculation can end in one that is up to 0.1 eV per atom above the lowest, with another gap and another ranking of the magnetic orders.", "r²SCAN puts the filled 5f levels of plutonium too high and the empty ones too low, so the real gap may be much wider than r²SCAN's, as it was by 1.5 to 2 eV in our tests of three dioxides.", "r²SCAN can choose the wrong magnetic order, or give one to a crystal that really has none."], "caution": "The crystal's structure or ground state is in some doubt; see the notes after the results.", "structure": {"cell": {"a": 10.93, "b": 6.527, "c": 9.064, "beta": 91.56}, "sites": [["Ca", "2a", 0, 0.0065, 0], ["Pu", "4c", 0.16, 0.1974, 0.6431], ["B", "4c", 0.0411, 0.5139, 0.3408], ["B", "4c", 0.0693, 0.8838, 0.3742], ["B", "4c", 0.113, 0.7536, 0.7711], ["B", "4c", 0.1754, 0.2049, 0.2931], ["B", "4c", 0.2327, 0.2126, 0.0275], ["O", "2b", 0, 0.9574, 0.5], ["O", "4c", 0.0126, 0.9001, 0.755], ["O", "4c", 0.0721, 0.3124, 0.3706], ["O", "4c", 0.0711, 0.5444, 0.7213], ["O", "4c", 0.1152, 0.6686, 0.3881], ["O", "4c", 0.1453, 0.1938, 0.1362], ["O", "4c", 0.147, 0.7445, 0.9288], ["O", "4c", 0.182, 0.0024, 0.3634], ["O", "4c", 0.1923, 0.1903, 0.8875], ["O", "4c", 0.2139, 0.8211, 0.6813]], "relaxed_in": "r²SCAN", "starting_structure": "a guess, made by putting other elements into another crystal's structure, and relaxing or resizing it with learned potentials"}, "values": {"band_gap_eV": 3.63, "gap_type": "direct", "valence_top_at": "zone-boundary point k = (0, 0, 0.5)", "conduction_bottom_at": "zone-boundary point k = (0, 0, 0.5)", "least_direct_gap_eV": 3.63, "band_gap_with_spin_orbit_eV": null}, "ground_state": {"method": "r²SCAN", "program": "dft", "energy_above_hull_meV_per_atom": 0, "band_gap_eV": 0.98, "band_gap_with_spin_orbit_eV": 0.82, "magnetic_order": "ferromagnetic", "kind_of_order_is_decided_in_this_method": false}, "notes_on_the_results": {"notes": ["Both edges belong to the majority spin.", "The conduction bands are as low at Γ, to within 0.01 eV.", "HSE06 with spin–orbit coupling isn't set up here for magnets. The change that the coupling makes in r²SCAN would leave a gap of 3.46 eV, but what it does to this partly filled shell there needn't hold in HSE06.", "The remaining notes are on the crystal's structure and ground state.", "The ground state's moments on plutonium are the spins alone, without the orbital moments that spin–orbit coupling brings. The real moments on plutonium, and their order, may be quite different, or they may vanish.", "The magnetic order is undecided, since the lowest states are too close to rank with confidence."]}, "run_times": {"this_property": ["HSE06 single point with band energies, 2 runs (32 atoms, 24 k-points, bands at 2 k-points, spin-polarised): 5.0 to 5.7 min each on 16 vCPUs (AMD EPYC).", "PBEsol+U single point, 2 runs (32 atoms, 9 k-points, spin-polarised): 13 to 30 s each on 4 vCPUs (AMD EPYC).", "PBEsol+U search for the lowest filling of the orbitals (32 atoms, 9 k-points, spin-polarised, light settings): 40 s on 4 vCPUs (AMD EPYC).", "Together these used 2.9 vCPU-hours."]}}